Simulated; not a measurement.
{"fragment": "Al(CH2CHCH2)Cl2", "formula": "AlC3H5Cl2", "face": "IrAl(110)", "about": "Part of a network of reactions for the thermal atomic layer deposition of IrAl on itself. The slab was cut from the crystal at rev-vdW-DF2's lattice (a = 3.006 Å), and is 6.5 Å thick, with its lowest 50% of atoms held and Al and Ir outermost. In rev-vdW-DF2 it had the lowest surface energy, by only 1 to 3%, of 8 endings of 5 low-index faces that aren't polar, each in its smallest cell, at chemical potentials midway between those of the film's equilibria with its two neighbouring solids. In rev-vdW-DF2's tests of this slab with Cl, CO and an adatom, a finer k-mesh than the energies' moved an energy of adsorption by up to 0.04 eV (2.2%), a wider cell (where the site was the same) by 0.02 eV (1.0%), and more held layers by 0.08 eV (4.1%), where the percentages are of those energies' mean size.", "method": "Plane-wave PAW DFT. rev-vdW-DF2 made the structures and vibrations, from starts that learned potentials proposed, and r²SCAN+rVV10, optB88-vdW and RPBE are single points on those structures. optB88-vdW is close kin to rev-vdW-DF2, so their agreement shows little, and RPBE has no dispersion, so it binds large fragments too weakly. A star marks what is adsorbed. Each fragment is alone in its cell on a clean face, where a film that grows is crowded and rough. Energies are electronic, with no zero-point energy unless they say so. The slab is Al32Ir32, with its lowest 32 atoms held, in a cell of 1.02 nm² by 22.5 Å, with a dipole correction. Its k-mesh is 2×2 shifted for structures and 3×3 for energies, which are extrapolated from a Gaussian smearing of 0.2 eV. Each energy had a search for lower electronic states. rev-vdW-DF2's also tested for a magnet, and the other methods have spin only where it found one. Free molecules and solids were relaxed in rev-vdW-DF2 too, in cells and meshes of their own, and each method has one cutoff for them and the slab. Atoms count as bonded within 1.22 times the sum of their covalent radii plus 0.1 Å, and hollows of different stacking aren't told apart. Wavenumbers are with the slab held still, so by the reduced mass the stretch of a bond to one of its atoms is too low, by up to about half where that atom is much the lighter.", "search": "The learned potential PET-MAD relaxed 112 starts, which were made by docking it at random sites. It then tried 96 changes to the lowest. Another learned potential relaxed 144 more starts. DFT relaxed 5 of the proposed structures.", "known_errors": ["Against 9 binding energies of H, O and small molecules on Ru, Rh and Ir, derived from measurements, the mean absolute error was 0.33 eV (29% of the mean size) in rev-vdW-DF2, 0.49 (43%) in r²SCAN+rVV10, 0.33 (29%) in optB88-vdW and 0.29 (25%) in RPBE. In rev-vdW-DF2, all of them were too strong. RPBE's error is mostly that of NH₃ and two alkanes, which it binds too weakly or not at all. In rev-vdW-DF2, 7 differences between them of over 0.2 eV (0.61 on average) were 25% off, and 100% had the right sign. So rev-vdW-DF2 missed our pass mark (0.2 eV and 25%, with differences under 50% off and 85% right in sign). Trends between faces are barely tested. No measured case had a halogen, a precursor or a large ligand, or was on Mo or a compound.", "In all 26 whole reactions that were checked against tabulated enthalpies (of metal halides, carbonyls and RuO₄), all four methods put the way from the gaseous precursor to the film too far uphill, by a mean 1.6 to 1.9 eV a molecule (47% to 57% of the mean size). Their spread doesn't show this error, and how it's shared among the steps is unknown.", "A random 75 early fragments were searched again, about three times as hard and from another seed. In rev-vdW-DF2 that found a state over 0.1 eV lower (3% of a mean formation energy) in 6 of them, by at most 0.8 eV. The larger ones among them had had about 50 to 65 starts on PET-MAD, where later ones have 112."], "first_starts_that_became_something_else_on_PET-MAD": {"Al(CH2CHCH2)Cl* + Cl*": 11, "Al(CH2CHCH2)* + 2 Cl*": 1}, "adsorption_energy_eV": {"reaction": "Al(CH2CHCH2)Cl2(g) → Al(CH2CHCH2)Cl2*", "rev-vdW-DF2": -2.89, "r²SCAN+rVV10": -3.29, "optB88-vdW": -2.77, "RPBE": -1.41, "range": "1.88 eV, 73% of their mean size (0.52 eV without RPBE)", "signs": "agree"}, "formation_energy_eV": {"reaction": "Al(solid) + 3 CH4(g) + 2 HCl(g) → Al(CH2CHCH2)Cl2* + 4.5 H2(g)", "rev-vdW-DF2": -1.64, "r²SCAN+rVV10": -1.75, "optB88-vdW": -1.81, "RPBE": 0.23, "range": "2.04 eV, 150% of their mean size (0.17 eV without RPBE)", "signs": "differ, but only by RPBE's"}, "desorption": {"about": "Whole, by detailed balance with an ideal gas, assuming that every collision sticks with no barrier, on 15 sites a nm². It may react sooner. The adsorbate's atoms vibrate harmonically on a rigid slab, with imaginary modes and those under 50 cm⁻¹ raised to that, which understates the entropy of what is loosely bound.", "°C": [200, 300, 400], "rev-vdW-DF2_zero_point_change_on_adsorbing_eV": 0.03, "free_energy_of_adsorption_at_10_Pa_eV": {"rev-vdW-DF2": [-1.36, -1.05, -0.74], "r²SCAN+rVV10": [-1.76, -1.45, -1.14], "optB88-vdW": [-1.24, -0.93, -0.62], "RPBE": [0.12, 0.43, 0.74]}, "log10_rate_constant_per_s": {"rev-vdW-DF2": [-10.7, -5.4, -1.8], "r²SCAN+rVV10": [-14.9, -9.0, -4.8], "optB88-vdW": [-9.4, -4.4, -0.9], "RPBE": [5.1, 7.6, 9.3], "range": [20.0, 16.6, 14.1], "range_without_RPBE": [5.5, 4.6, 3.9]}}, "in_rev-vdW-DF2": {"bonded": "Al to 1 Al and 1 Ir; C to 1 Ir (×2); Cl to 1 Ir", "bonds_to_the_slab_Å": {"Al1–Ir(s)": [2.48], "Al1–Al(s)": [2.89], "C5–Ir(s)": [2.27], "C7–Ir(s)": [2.21], "Cl10–Ir(s)": [2.52]}, "own_bonds_Å": {"Al1–C2": 2.05, "C2–C5": 1.51, "C5–C7": 1.43, "Al1–Cl10": 2.33, "Al1–Cl11": 2.15}, "bader_charge_e": -0.05, "bader_charges_e": {"Al1": 2.23, "C2": -0.66, "C5": -0.1, "C7": -0.14, "Cl10": -0.66, "Cl11": -0.82}, "work_function_eV": {"clean": 5.22, "with_it": 5.41}, "d_band_centre_of_the_bonded_atoms_when_clean_eV": -1.69, "largest_move_of_a_slab_atom_Å": 0.17, "wavenumbers_cm-1": "43 52 78 90 116 145 185 195 225 258 313 340 363 443 476 570 595 801 894 956 1002 1010 1054 1157 1191 1325 1371 1424 2870 2915 2943 2983 3059", "poses_and_their_eV_above_it_on_the_structures_mesh": [["Al to 1 Al and 1 Ir; C to 1 Ir (×2); Cl to 1 Ir", 0.0], ["Al to 1 Al and 1 Ir; C to 1 Ir (×2); Cl to 1 Ir", 0.08], ["Al to 1 Al and 1 Ir; C to 1 Ir (×2); C to 1 Al; Cl to 1 Ir", 0.08], ["Al to 2 Al and 1 Ir; C to 1 Ir (×2); Cl to 1 Al and 1 Ir", 0.24]], "structure_Å": "Al1 0.00 0.00 2.14; C2 -1.78 0.93 2.54; H3 -2.70 0.34 2.37; H4 -1.66 0.97 3.64; C5 -1.94 2.34 2.05; H6 -1.07 2.99 2.27; C7 -3.19 3.04 2.04; H8 -3.20 4.09 2.34; H9 -4.07 2.49 2.38; Cl10 -0.68 -2.21 2.35; Cl11 1.40 0.35 3.73; Al(s) -1.83 0.27 -0.09; Ir(s) 0.80 0.25 -0.20; Ir(s) -2.64 2.71 -0.08; Ir(s) -0.95 -2.19 -0.15"}, "run_times": ["a search for a fragment's poses with the learned potential PET-MAD (75 atoms): 1,232 s on 16 vCPUs (Intel Xeon).", "relaxations with a learned potential, and not DFT (75 atoms): 40 s on one shared H100.", "rev-vdW-DF2 relaxation of a slab, 6 runs (64 to 75 atoms): 18 to 181 s each on 16 vCPUs (AMD EPYC, Intel Xeon).", "rev-vdW-DF2 single point on a slab, with a search for lower electronic states, 3 runs (64 to 75 atoms): 18 to 786 s each on 16 vCPUs (AMD EPYC, Intel Xeon).", "r²SCAN+rVV10 single point on a slab, with a search for lower electronic states, 2 runs (64 to 75 atoms): 67 to 76 s each on 16 vCPUs (AMD EPYC).", "optB88-vdW single point on a slab, with a search for lower electronic states, 2 runs (64 to 75 atoms): 24 to 54 s each on 16 vCPUs (AMD EPYC, Intel Xeon).", "RPBE single point on a slab, with a search for lower electronic states, 2 runs (64 to 75 atoms): 18 to 20 s each on 16 vCPUs (AMD EPYC).", "rev-vdW-DF2 force constants of an adsorbate by finite differences in the DFT code, 2 runs (75 atoms): 267 to 463 s each on 16 vCPUs (AMD EPYC, Intel Xeon)."]}